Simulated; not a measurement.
{"property": "capture of carriers at a defect's level", "host": "monoclinic HfO₂", "formula": "HfO2", "space_group": "P2_1/c", "defect": "N on a site of O next to Sn on a site of Hf", "symbol": "N_O–Sn_Hf", "level": "(0/-1)", "lies_on": "site 2 of O's 2 kinds (3 Hf at a mean 2.08 Å in the crystal)", "method": "Every value is calculated by DFT, and not measured, in our plane-wave PAW DFT code. Each is under its method's name: the screened hybrid HSE06; DD-r²SCAN, which is r²SCAN with a share of 1/ε∞ = 0.22 of unscreened exact exchange; the middle-range hybrid HISS; or plain r²SCAN, whose gap is too narrow. The cell has 144 sites, on r²SCAN's lattice, with one mean-value k-point and smooth cutoffs centred on 510 eV (HSE06 and HISS) and 540 eV (DD-r²SCAN and r²SCAN). Each charge's start came from a search of many sites, shapes and spins in r²SCAN and HSE06, on an earlier build. HSE06 relaxed those starts. To find two states that a downhill path joins, one charge's structure is then given the other charge and relaxed. Each method relaxed both states at those spins, and followed each along the line through the minima, with closed shells kept unpolarised. Lower electronic states were searched for at both minima's structures, and not at the other points. The points take a looser SCF tolerance than the default, which moved a test's energy by under 0.2 meV. Where the carrier leaves its orbital on the defect, the difference of the two curves is extended as a straight line. Levels have Kumagai and Oba's correction (Phys. Rev. B 89, 195205), and count from that method's own band edges. The ions beyond the cell are added, as a second vibration that a point charge displaces, to the relaxation energies, Huang–Rhys factors, light, barriers and cross-sections. Cross-sections follow Alkauskas, Yan and Van de Walle (Phys. Rev. B 90, 075202), on each method's anharmonic curves. All take HSE06's electron–phonon coupling with the bands within 26 meV of the edge, uncorrected for the cell's charge, and a point charge's Sommerfeld factor at HSE06's harmonic mean mass. That analysis is by our own code. There is no spin–orbit coupling, dispersion term, vibrational entropy or narrowing of the gap by vibrations.", "lab_check": {"result": "This kind missed most of the marks that were set before it was compared with measurements. Only its levels passed. The figures are HSE06's, mostly for Si, Ge and GaN, and no gate oxide or silicon nitride was checked.", "levels": "Passed in HSE06 and DD-r²SCAN, and missed in the other two. 55 of 57 were found, and missed by 0.13 eV on average (10% of the gap), and by up to 0.67. DD-r²SCAN's missed by 0.13, HISS's by 0.18 and r²SCAN's by 0.28. Differences within a host missed by 0.14 eV, which is 90% of their mean size, though those over 0.2 eV had the right sign in 93% of pairs. The only three in oxides (Ga₂O₃ and ZnO) were all about 0.4 eV too shallow (34 to 71% of their depth). HSE06's gaps of GaN and AlN are 8% too narrow, and the other hybrids' 5 to 16% too wide. Oxides' gaps may be further off.", "relaxation_energies": "Missed. 20 were too large by 0.17 eV on average (53% of the measured mean), as an offset and not a factor, and the other hybrids' were larger still. In GaN about 0.07 eV of that comes from how the measured ones are defined. Changes within a host were good to 28%, and those over 0.1 eV had the right sign in 96% of pairs. Ten phonon energies were 37% too low, largely as they leave out the ions beyond the cell.", "light": "Missed. All 16 energies were too low, by 0.45 eV on average (17%; DD-r²SCAN's missed by 12% and HISS's by 11%) and by up to 1.3 in ZnO, though changes over 0.2 eV within a host all had the right sign. Ten widths in GaN were within 11% on average, but their order was unreliable.", "cross_sections": "Missed badly. 30 of 44 got a value. The 16 that release under three times their relaxation energy were off by a median factor of 10, and by up to 10⁵. The other 14 were off by a median factor of about 6,000, and by up to 10¹⁰ or more, nearly all too low, as were all 7 at attractive centres.", "barriers": "Missed. The cross-sections' own had a value for only 11, which missed by 0.02 eV on average, or as much as their size. Of the 16 classical barriers on the curves, 8 were under 0.1 eV, and the rest were 0.12 to 2.3 eV. So a high barrier or a small cross-section here doesn't show that the real capture is slow."}, "known_error": "A random sample, of 69 levels of 25 defects, was repeated in HSE06 in a cell about twice as large, at one k-point. In gaps over 2 eV the levels moved by 0.3% of the gap on average, the relaxation energies by 1.5% of their mean and the barriers by 5% of theirs. In narrower gaps those were 1.3%, 7% and 27%, the last mostly in a few cases. Cross-sections typically moved under twofold, but at worst by over 10⁵ (in Ge). By the later, fuller set of those repeats, about one in nine distances between the minima, and one in seven Huang–Rhys factors, moved by 10% or more. Searching 26 crossings in all coordinates changed their barriers by about 20% of their mean, and lowered 5 by over 0.1 eV. In a small cell, VASP's HSE06 repeated 172 sums of the two relaxation energies to 0.3% of their mean in the wider gaps, and to 0.5% in the narrower. In one more it ended in another electronic state, and was 55% higher. A barrier that rests on an extended curve is rough. Searching 61 defects again, with three times the random moves, found a lower state at 7 of their 183 stable charges (4%).", "definitions": "Q is the mass-weighted distance along the straight line from the higher charge's minimum (x = 0) to the lower's (x = 1). A charge's relaxation energy is its energy at the other's structure above its own minimum. Its phonon energy is from the cell's curvature along Q about that minimum, and its Huang–Rhys factor counts the phonons in its relaxation. A barrier on the curves is the least classical energy at which the two states meet, with the carrier at its band's edge. Tunnelling or a crossing off the line can make a real activation energy far lower, and a repulsive centre's field adds to it. Marcus's is (released − λ)²/4λ, for the mean relaxation energy λ, where the two are within twofold. A capture is inverted if it releases more than the final charge's relaxation energy. Light's energies are vertical ones, between the level and that band's edge. They're given where they lie in the gap and both charges keep the carrier on the defect, and don't show that it glows. A width is at half height, for a Gaussian. It takes one vibration along the line for all those in the cell, and so is narrower than they would give wherever soft and stiff ones both take part. A cross-section is for direct capture by many phonons alone, into one final structure, and is the coefficient over √(3kT/m), with the density-of-states mass. It leaves out capture through excited or hydrogen-like states, other vibrations, Auger capture and light, so a real one can be far larger. The carrier is taken to be in its band, though many oxides trap holes by themselves. A host's atom between the sites, with an empty site beside it, has sometimes just swung aside by about 1 Å, with its bonds whole. A small v is a vacancy.", "notes_with_values_in_HSE06_unless_they_name_another_method": ["In this host HSE06 traps a hole with no defect, about 0.11 eV from its band's edge. So a defect binds one only by as much as its level is deeper than that.", "Some of these results are doubtful; see the notes after them."], "band_gap_eV": {"HSE06": 5.72, "DD-r²SCAN": 6.58, "HISS": 6.58, "r²SCAN": 4.59}, "level_above_valence_band_eV": {"HSE06": 2.33, "DD-r²SCAN": 2.88, "HISS": 3.02, "r²SCAN": 1.59}, "distance_between_the_minima_u½Å": {"HSE06": 2.91, "DD-r²SCAN": 2.94, "HISS": 2.94, "r²SCAN": 2.84}, "longest_move_of_an_atom_Å": {"HSE06": 0.16, "DD-r²SCAN": 0.16, "HISS": 0.16, "r²SCAN": 0.15}, "part_of_each_relaxation_energy_from_ions_beyond_the_cell_eV": 0.28, "states": [{"charge": 0, "net_spin_μB": 1, "structure_in_HSE06": "One N lies on a 3-fold site of O, with 1 Sn at 2.06 Å, 2 Hf at 2.16 to 2.19 Å and 3 O at 2.62 to 2.75 Å. One Sn lies on a 7-fold site of Hf, with 6 O at 2.03 to 2.57 Å and 1 N at 2.06 Å. Those two atoms are 2.06 Å apart.", "relaxation_energy_eV": {"HSE06": 1.18, "DD-r²SCAN": 1.23, "HISS": 1.28, "r²SCAN": 1.07}, "phonon_energy_meV": {"HSE06": 30, "DD-r²SCAN": 30, "HISS": 31, "r²SCAN": 29}, "Huang_Rhys_factor": {"HSE06": 34.0, "DD-r²SCAN": 35.0, "HISS": 36.0, "r²SCAN": 31.0}}, {"charge": -1, "net_spin_μB": 0, "structure_in_HSE06": "One N lies on a 3-fold site of O, with 1 Sn at 2.00 Å and 2 Hf at 2.01 to 2.08 Å. One Sn lies on a 7-fold site of Hf, with 1 N at 2.00 Å and 6 O at 2.03 to 2.59 Å. Those two atoms are 2.00 Å apart.", "relaxation_energy_eV": {"HSE06": 1.18, "DD-r²SCAN": 1.21, "HISS": 1.26, "r²SCAN": 1.1}, "phonon_energy_meV": {"HSE06": 31, "DD-r²SCAN": 31, "HISS": 32, "r²SCAN": 30}, "Huang_Rhys_factor": {"HSE06": 32.0, "DD-r²SCAN": 33.0, "HISS": 34.0, "r²SCAN": 31.0}}], "electron_capture": {"reaction": "N_O–Sn_Hf(0) + e⁻ → N_O–Sn_Hf(-1)", "centre": "neutral", "energy_released_eV": {"HSE06": 3.39, "DD-r²SCAN": 3.7, "HISS": 3.55, "r²SCAN": 3.0}, "Marcus's_barrier_eV": {"HSE06": 1.04, "DD-r²SCAN": 1.26, "HISS": 1.02, "r²SCAN": 0.84}, "emitted_light_eV": {"HSE06": 2.22, "DD-r²SCAN": 2.49, "HISS": 2.29, "r²SCAN": 1.9}, "its_width_at_0_K_eV": {"HSE06": 0.52, "DD-r²SCAN": 0.53, "HISS": 0.54, "r²SCAN": 0.51}, "absorbed_light_that_frees_the_carrier_eV": {"HSE06": 4.57, "DD-r²SCAN": 4.93, "HISS": 4.84, "r²SCAN": 4.07}, "direct_multiphonon_cross_section_at_300_K_cm²": {"HSE06": "under 1e-24", "DD-r²SCAN": "under 1e-24", "HISS": "under 1e-24", "r²SCAN": 4.5e-24}, "in_HSE06": {"coupling_eV_per_u½Å": 0.0061, "coupling_taken_at": "N_O–Sn_Hf(-1)", "Sommerfeld_factor_at_300_K": 1.0}}, "hole_capture": {"reaction": "N_O–Sn_Hf(-1) + h⁺ → N_O–Sn_Hf(0)", "centre": "attractive", "energy_released_eV": {"HSE06": 2.33, "DD-r²SCAN": 2.88, "HISS": 3.02, "r²SCAN": 1.59}, "barrier_rests_on_an_extended_curve_in": "HSE06 and r²SCAN", "barrier_on_the_curves_eV": {"r²SCAN": 0.07}, "Marcus's_barrier_eV": {"HSE06": 0.28, "DD-r²SCAN": 0.56, "HISS": 0.61, "r²SCAN": 0.06}, "emitted_light_eV": {"HSE06": 1.15, "DD-r²SCAN": 1.65, "HISS": 1.74, "r²SCAN": 0.52}, "its_width_at_0_K_eV": {"HSE06": 0.52, "DD-r²SCAN": 0.54, "HISS": 0.55}, "absorbed_light_that_frees_the_carrier_eV": {"HSE06": 3.5, "DD-r²SCAN": 4.09, "HISS": 4.28, "r²SCAN": 2.69}, "doubts_on_the_cross_section": "An attractive centre often captures much faster through its hydrogen-like states. A value over 1.4e-14 cm² passes what s-wave scattering allows at 300 K, so it only shows that the capture is very fast.", "direct_multiphonon_cross_section_at_300_K_cm²": {"HSE06": 1.7e-16, "DD-r²SCAN": 3e-19, "HISS": 1.5e-19, "r²SCAN": 4.4e-14}, "its_range_among_the_hybrids_in_decades": 3.1, "in_HSE06": {"coupling_eV_per_u½Å": 0.023, "coupling_taken_at": "N_O–Sn_Hf(0)", "Sommerfeld_factor_at_300_K": 15.0, "coefficient_at_300_K_cm³_per_s": 1.1e-09, "cross_section_cm²": {"150 K": 6.6e-17, "450 K": 4.6e-16}, "its_activation_energy_near_300_K_eV": 0.06}}, "agreement_between_methods": {"the_level_lies": {"in the gap's lower half": "HSE06, DD-r²SCAN, HISS and r²SCAN"}, "the_lower_barrier_on_the_curves_is": {"the hole's": "HSE06, DD-r²SCAN, HISS and r²SCAN"}, "the_electron's_capture_is": {"inverted": "HSE06, DD-r²SCAN, HISS and r²SCAN"}, "the_hole's_capture_is": {"inverted": "HSE06, DD-r²SCAN, HISS and r²SCAN"}, "range_of_λ_among_the_hybrids_as_percent_of_its_mean": 8}, "atoms_in_HSE06": {"orbital_that_takes_the_carrier": "By Löwdin's projections at x = 0.5 and one k-point, which can make like atoms differ, it has 70% on N1 (mostly p) and 6% on Hf1 (mostly d), and 1% on the half of the atoms that is furthest from the defect.", "bonds_and_near_distances_that_change_most_Å_from_0_to_-1": ["Hf1–N1 2.157 → 2.009", "Hf1–O10 2.149 → 2.286", "Hf1–O11 2.224 → 2.349", "Hf2–N1 2.191 → 2.081", "Hf2–O12 2.136 → 2.217", "N1–Sn1 2.060 → 1.998"], "columns": "atom | place at x = 0, in Å from the defect's middle | move to x = 1, in Å | moments at x = 0 and 1, in μB | Bader charges likewise", "nearest_atoms": ["N1 | 0.56 0.76 -0.41 | -0.04 0.05 0.02 | 0.76 0.00 | -1.21 -1.67", "Sn1 | -0.56 -0.76 0.41 | 0.04 0.05 -0.03 | 0.03 0.00 | 2.55 2.52", "O1 | 1.17 -1.81 0.65 | 0.00 -0.03 0.03 | 0.01 0.00 | -1.35 -1.35", "O2 | -1.25 -2.07 -1.07 | 0.01 0.01 -0.01 | 0.00 0.00 | -1.38 -1.38", "O3 | 0.16 -0.05 2.28 | -0.01 -0.03 0.04 | 0.01 0.00 | -1.36 -1.36", "O4 | -2.12 0.41 1.25 | -0.01 0.01 0.01 | 0.01 0.00 | -1.39 -1.40", "O5 | -1.66 -2.23 1.52 | 0.01 0.01 -0.01 | 0.00 0.00 | -1.39 -1.39", "Hf1 | 2.34 1.94 -0.12 | -0.14 -0.07 -0.01 | 0.03 0.00 | 2.74 2.69", "Hf2 | -0.18 1.49 -2.34 | 0.03 -0.04 0.08 | 0.02 0.00 | 2.74 2.71", "O6 | -1.83 0.47 -1.45 | -0.05 0.00 -0.01 | 0.00 0.00 | -1.39 -1.39", "O7 | 1.56 2.58 -2.01 | 0.00 0.00 -0.02 | 0.00 0.00 | -1.36 -1.36", "O8 | 1.02 -0.01 -3.01 | 0.02 0.00 -0.07 | 0.03 0.00 | -1.35 -1.36", "O9 | 1.11 3.39 0.61 | 0.04 0.09 -0.01 | 0.03 0.00 | -1.35 -1.36", "O10 | 3.89 3.05 -1.11 | 0.00 0.00 -0.02 | 0.00 0.00 | -1.41 -1.42", "O11 | 3.45 2.97 1.51 | 0.00 0.00 0.02 | 0.00 0.00 | -1.41 -1.41", "O12 | -0.82 2.98 -3.73 | 0.00 -0.01 0.01 | 0.00 0.00 | -1.41 -1.41"]}, "curves_in_HSE06": {"columns": "x | Q in u½Å | the cell's energy in eV above its own minimum, of N_O–Sn_Hf(0) | of N_O–Sn_Hf(-1). Brackets mark a point that the curve leaves out, as one charge's electrons are changing their state there or before it, and a dash one that wasn't obtained.", "points": ["-1.72 | -4.99 | 2.605 | 6.088", "-1.26 | -3.67 | 1.402 | 4.292", "-0.83 | -2.40 | 0.600 | 2.848", "-0.40 | -1.16 | 0.139 | 1.702", "0.00 | 0.00 | 0.000 | 0.891", "0.25 | 0.73 | 0.055 | 0.509", "0.50 | 1.45 | 0.222 | 0.230", "0.75 | 2.18 | 0.501 | 0.058", "1.00 | 2.91 | 0.894 | 0.000", "1.39 | 4.03 | 1.727 | 0.148", "1.78 | 5.16 | (2.734) | 0.612", "2.16 | 6.28 | – | 1.414", "2.55 | 7.41 | – | 2.617"]}, "host_crystal": {"primitive_cell_Å": ["5.1136 0.0000 -0.0068", "0.0000 5.1816 0.0000", "-0.8647 0.0000 5.2237"], "supercell_matrix": [[-1, 2, -1], [1, 2, 1], [2, -1, -1]], "nearest_image_Å": 12.4, "means_over_directions_in_r²SCAN": {"optical_permittivity": 4.55, "static_permittivity": 17.6, "mean_longitudinal_optical_phonon_meV": 83}, "masses_of_one_band_and_valley_in_HSE06": {"electron": {"density_of_states": 1.6, "harmonic_mean": 1.3}, "hole": {"density_of_states": 3.1, "harmonic_mean": 2.7}}}, "notes_on_the_results": {"notes_with_values_in_HSE06_unless_they_name_another_method": ["N_O–Sn_Hf(0) is never the lowest charge (a negative U), by at least 0.05 eV: +1 and -1 are equal at 1.73 eV from the valence band's edge, though their lowest states and its own aren't all on one kind of site.", "This N_O–Sn_Hf(-1) lies 0.64 eV above the lowest that was found at that charge, which lies on site 1 of O's 2 kinds (4 Hf at a mean 2.20 Å in the crystal). The level between the two charges' lowest states, which needs a change of site, is at 1.69 eV from the valence band's edge."]}, "run_times": ["HSE06 relaxation and search for lower electronic states in our DFT code, 4 runs (144 atoms): 30 to 50 s each on one H100.", "HSE06 in our DFT code: both charges' relaxations, the points of both curves, and the searches for lower electronic states (144 atoms): 260 s on one H100.", "HSE06 relaxation of the perfect supercell, and band edges in the primitive cell, in our DFT code (144 atoms): 19 s on one H200.", "HSE06 electron–phonon couplings with the band edges in our DFT code (144 atoms): 175 s on one H100.", "DD-r²SCAN in our DFT code: both charges' relaxations, the points of both curves, and the searches for lower electronic states (144 atoms): 302 s on one H100.", "DD-r²SCAN relaxation of the perfect supercell, and band edges in the primitive cell, in our DFT code (144 atoms): 17 s on one H200.", "HISS in our DFT code: both charges' relaxations, the points of both curves, and the searches for lower electronic states (144 atoms): 325 s on one H100.", "HISS relaxation of the perfect supercell, and band edges in the primitive cell, in our DFT code (144 atoms): 49 s on one H200.", "r²SCAN in our DFT code: both charges' relaxations, the points of both curves, and the searches for lower electronic states (144 atoms): 1,028 s on 32 vCPUs (Intel Xeon 6975P-C).", "r²SCAN relaxation of the perfect supercell, and band edges in the primitive cell, in our DFT code (144 atoms): 20 s on 32 vCPUs (AMD EPYC)."]}